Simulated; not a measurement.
{"formula": "Mg2ZnSeS2", "space_group": "Cmc2_1", "property": "point defect", "of": {"defect": "Se vacancy"}, "method": {"name": "HSE06 supercell at one k-point, with the atoms held where r²SCAN left them after a search in PBEsol, and corrected for its size", "program": "VASP 6.6.1, with our DFT code for the band gap and the permittivities, and pydefect 0.10.1 for the correction", "known_error": "Seven anion vacancies' levels were 0.5 eV from measured ones on average."}, "notes": ["Charges from +2 to −2 were calculated, in a supercell of 48 atoms whose images lie 9.6 Å apart. There, at one mean-value k-point, away from Γ, VASP relaxed 13 defect structures with PBEsol, and then, with r²SCAN, the best at each charge that the defect held. A relaxation stops, often at its first step in the second functional, once it is predicted to gain under 4 meV more in the first or 8 meV in the second, and that gain is counted. One that runs out of steps may have up to 50 meV left. The size correction (after Kumagai and Oba) uses a static permittivity of 7.0 to 7.6 by axis.", "Only the nearest neighbours are listed, so longer bonds may be left out.", "The remaining notes are on the crystal's structure and ground state.", "The gap in r²SCAN is typically 20 to 30% too narrow, by our tests."], "caution": "Some of these results are doubtful; see the notes after them.", "values": {"host_band_gap_eV": 3.81, "stable_charges": [2, 0, -1, -2], "transition_levels": [{"charges": "+2/0", "above_valence_band_eV": 2.09, "below_conduction_band_eV": 1.72}, {"charges": "0/-1", "above_valence_band_eV": 3.67, "below_conduction_band_eV": 0.14}, {"charges": "-1/-2", "above_valence_band_eV": 3.78, "below_conduction_band_eV": 0.04}]}, "structure": {"cell": {"a": 11.991, "b": 6.971, "c": 6.532}, "sites": [["Mg", "8b", 0.1706, 0.1625, 0], ["Zn", "4a", 0, 0.3251, 0.4845], ["Se", "4a", 0, 0.3421, 0.8607], ["S", "8b", 0.163, 0.1692, 0.3759]], "relaxed_in": "r²SCAN", "starting_structure": "a calculated one from the Alexandria database"}, "ground_state": {"method": "r²SCAN", "program": "our DFT code", "energy_above_hull_meV_per_atom": 36, "magnetic_order": "none"}, "notes_on_the_results": {"notes": ["VASP then ran HSE06 on five of the defect's structures and on the perfect cell, with the atoms held. Those are the states that were stable in r²SCAN or might become so, and the hybrid hasn't tested any other charge. The valence-band top is the perfect cell's highest level, moved by r²SCAN's step from its k-point to the true top, and the gap of 3.8 eV is HSE06's by our DFT code.", "As the Fermi level rises through the gap, the defect's charge goes from +2 to 0, then −1, then −2. (+2/0) lies 2.09 eV above the valence-band top and 1.72 eV below the conduction-band bottom. It takes more than one electron at once (negative U), and there the charge +1 lies 0.21 eV higher. (0/−1) lies 3.67 eV above the valence-band top and 0.14 eV below the conduction-band bottom. (−1/−2) lies 3.78 eV above the valence-band top and 0.04 eV below the conduction-band bottom.", "Counting from the valence-band top, the study from r²SCAN's energies, in the same gap, has (+2/0) at 2.04 eV; (0/−1) at 3.59 eV; (−1/−2) at 3.73 eV.", "At a charge of +2, its 2 nearest Zn (at first 2.46 Å away) move about 0.65 Å outwards, and its 2 nearest Mg (at first 2.57 Å away) move about 0.6 Å outwards. At a charge of 0, its 2 nearest Zn (at first 2.46 Å away) move about 0.6 Å inwards, and its 2 nearest Mg (at first 2.57 Å away) move about 0.1 Å inwards. At a charge of −1, with one unpaired electron and 57% of the atoms' spin on two Zn, its 2 nearest Zn (at first 2.46 Å away) move about 0.55 Å inwards, and its 2 nearest Mg (at first 2.57 Å away) move about 0.4 Å inwards. At a charge of −2, one Zn atom nearby moves 1.0 Å towards the site, and then has 2 S at 2.57 Å, 1 Mg at 2.77 Å and 1 Se at 3.09 Å, while one other Zn atom moves 1.0 Å.", "That near the conduction-band bottom, and at so high a charge, (−1/−2) may not lie in the gap at all, given the error of the correction for the cell's size.", "The charge −1 is stable by only 0.05 eV, which is within this method's error, so it may not be stable at all. HSE06 often makes so wide a gap too narrow, by a few tenths of an eV or, in the widest, by over 2 eV, so levels may lie further from one edge or both than is given, and one just inside the true gap may be missed."]}, "run_times": {"this_property": ["Our DFT code, r²SCAN single point (12 atoms, 36 k-points): 14 s on 4 vCPUs (Intel Xeon Platinum 8259CL).", "Our DFT code, HSE06 single point (12 atoms, 3×3×3 k-mesh): 29 s on 16 vCPUs (AMD EPYC).", "Our DFT code, r²SCAN single point with band energies (12 atoms, 105 k-points, bands at 4 k-points): 11 s on 4 vCPUs (Intel Xeon 6975P-C).", "Our DFT code, r²SCAN DFPT Γ-point phonons, permittivity and Born charges with their ground state (12 atoms, 36 k-points, further k-points of its own for the field's response): 39 s on 16 vCPUs (AMD EPYC).", "pydefect, finite-size charge corrections, 18 runs: 2 to 3 s each on 4 vCPUs, summing to 38 s.", "Its runs, timed or not, include those on the perfect crystal, and the semilocal search for the defect's structures."]}}